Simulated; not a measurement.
{"material": "amorphous SiO₂/largely crystalline HfO₂ with an oxide layer of 75% Lu and 25% Ca", "family": "dipole layers between amorphous silica and largely crystalline hafnia", "design": {"dopant": "Ca", "codopant": "Lu", "share": 75}, "added_cations_1e14_per_cm2": {"Ca": 1.81, "Lu": 5.44}, "method": "Learned potentials made this structure. NEP89 quenched the two films, and PET-MAD relaxed them, and then, with every mass set to 25 u, melted the middle of the stack at 5000 K, held it at 3200 K for 4.5 ps, cooled it to 1400 K in 9 ps and then to 100 K, and relaxed it. r²SCAN at 500 eV (PAW, Γ point, dipole correction) then relaxed it for up to 12 steps, towards 0.12 eV/Å. Atoms tagged 0 stayed where the potentials put them, and those tagged 2 moved as one body. The undoped stacks' and crystalline oxides' values were calculated beforehand in the DFT code, with the same PAW files. A threshold shift is the vacuum step of a blank, which is the same stack with a layer of HfO₂, less this stack's.", "check_against_measurements": "This method missed its check: for six elements, differences between mean shifts were 0.32 V off, where 0.25 was allowed and predicting no change gives 0.44. That supports a large change's direction, and not its size. The other quantities are unchecked. No measured shift was compared for Ca. No measured shift was compared for Lu.", "limits": "There is no silicon channel, gate metal or fixed charge, and the layer was put at the interface by hand. The potentials have no explicit long-range electrostatics. PET-MAD's energies favour large dipoles more than r²SCAN's do, so it probably exaggerates differences between layers. The slab's free faces can set its gap. The melt's height is fixed by an assumed volume for each oxide, which the added thickness mostly repeats.", "note": "This is one small glass. Its step scatters from glass to glass by 0.6 to 1.2 V, depending on the layer, so only the mean of many is a prediction. A state's shares are as the DFT code divides it among the atoms, and another division would give other shares.", "zero_of_the_shifts": "The blank only adds HfO₂ to HfO₂, which should shift nothing, yet its vacuum step lies 0.26 ± 0.05 V from that of the stack with no layer, for an unknown cause. So the zero of these shifts is unsure by about that much, and those from the blank were mostly more negative than the measured ones.", "threshold_shift_of_all_cells_V": {"mean": -0.442, "standard_error": 0.078, "cells": 128, "mean_from_the_stack_with_no_layer": -0.178}, "r2SCAN": {"vacuum_step_hafnia_less_silica_eV": -3.228, "slab_gap_eV": 2.328, "highest_filled_state_shares": {"O": 0.95, "Si": 0.03, "Hf": 0.0, "Lu": 0.0, "Ca": 0.02}, "lowest_empty_state_shares": {"O": 0.42, "Si": 0.0, "Hf": 0.58, "Lu": 0.0, "Ca": 0.0}, "threshold_shift_V": 1.548, "largest_force_left_eV_per_angstrom": 0.185, "dopants": {"Ca": {"effective_coordination_number": 4.71, "oxygen_bond_angstrom": 2.314, "share_of_its_oxygens_on_Si": 0.82, "share_of_its_oxygens_on_Hf": 0.36}, "Lu": {"effective_coordination_number": 5.19, "oxygen_bond_angstrom": 2.208, "share_of_its_oxygens_on_Si": 0.48, "share_of_its_oxygens_on_Hf": 0.55}}, "Si_O_Si_bridges": 40, "oxygens_on_one_Si": 16, "O_O_bonds": 0}, "structure_from_the_learned_potentials": {"cell_angstrom": [10.5, 10.5, 29.0], "elements": "O O Si O O Si O Si Si O O O Si O O O O O O O O O O Si O O O O O Si Si O Si Si O O O O Si O O O O Si Si O Si Si Si O O Si Si O Si O O O Si O O O Si O Si O O Si O O O Si O O Hf O O O Hf O Hf O O O O O O Hf O O Hf O O O O O Hf O Hf O Hf O Hf O Hf Hf O Hf Hf Hf O Hf O O Hf O O Hf O Hf O Hf O O O O O O O O Hf Hf O Hf O O O O Hf O Hf O O O Lu Lu O Lu Lu O O O O Ca O Lu O Ca O O O O Lu", "tags": "1011100100000111101111000110011001011110001000101000001011010010000110101212212112111221121111211222112222122221212121221122122111121112222112121111111111111111111", "positions_angstrom": [[6.943, 6.45, 10.827], [4.267, 9.809, 8.818], [4.149, 1.458, 11.656], [0.081, 2.41, 17.996], [5.717, 1.431, 11.316], [1.011, 0.326, 6.771], [6.202, 9.382, 6.898], [8.918, 1.508, 14.08], [4.406, 6.244, 7.24], [1.91, 1.123, 5.67], [3.037, 5.492, 7.63], [6.726, 3.792, 5.21], [10.164, 8.204, 6.658], [1.041, 6.328, 10.082], [5.373, 0.941, 16.461], [7.622, 8.912, 11.564], [7.653, 4.06, 12.06], [7.624, 4.59, 7.628], [2.058, 9.205, 10.389], [7.414, 9.218, 14.269], [3.78, 0.363, 12.86], [3.194, 1.077, 10.36], [8.337, 10.475, 7.888], [10.288, 6.881, 9.2], [7.386, 8.302, 8.937], [1.864, 3.934, 9.358], [8.455, 0.62, 12.723], [5.408, 3.419, 7.492], [9.9, 5.67, 8.194], [3.133, 9.915, 13.981], [6.564, 4.966, 11.364], [10.489, 1.35, 7.476], [3.357, 1.663, 6.196], [1.486, 4.824, 10.628], [8.288, 2.269, 6.557], [0.326, 4.093, 11.479], [2.676, 5.234, 11.625], [1.532, 3.256, 13.804], [7.745, 7.775, 10.425], [9.252, 4.658, 5.706], [2.946, 2.609, 7.477], [0.332, 9.541, 6.045], [3.799, 2.946, 12.299], [2.288, 4.052, 7.806], [7.985, 3.82, 6.238], [8.599, 2.178, 9.192], [8.288, 9.453, 12.954], [4.647, 9.438, 7.277], [2.793, 10.231, 9.443], [0.233, 6.815, 6.023], [1.908, 10.267, 7.995], [6.268, 4.406, 8.481], [8.918, 1.454, 7.795], [4.84, 5.424, 5.874], [10.397, 5.904, 15.236], [10.433, 8.205, 8.272], [2.15, 0.171, 15.044], [6.343, 3.968, 10.009], [7.622, 9.087, 7.552], [9.324, 7.329, 10.417], [4.16, 0.255, 6.424], [5.475, 5.844, 8.448], [0.256, 3.865, 13.112], [4.175, 7.852, 7.03], [10.364, 5.351, 6.662], [8.543, 8.26, 6.499], [1.026, 4.237, 6.805], [3.766, 4.539, 12.643], [10.414, 5.372, 13.691], [4.233, 2.712, 5.28], [9.812, 8.912, 13.147], [5.255, 3.833, 5.895], [3.549, 5.259, 14.085], [6.726, 0.709, 23.729], [7.151, 2.257, 19.683], [6.73, 4.209, 23.739], [1.475, 0.707, 23.73], [8.394, 6.202, 18.117], [2.771, 9.45, 23.361], [0.485, 9.452, 18.019], [7.195, 6.038, 19.746], [9.496, 2.457, 21.97], [5.7, 0.657, 20.046], [7.535, 1.884, 14.816], [8.295, 7.774, 20.057], [9.168, 7.709, 23.782], [6.774, 5.956, 21.778], [6.706, 2.529, 16.446], [7.915, 1.639, 17.882], [6.771, 9.459, 21.772], [1.758, 5.94, 19.677], [5.526, 4.174, 16.188], [5.724, 7.734, 20.073], [5.561, 2.753, 18.526], [6.776, 2.466, 21.776], [8.951, 6.558, 15.57], [9.771, 4.367, 17.946], [1.523, 5.953, 21.778], [2.773, 2.453, 23.364], [6.727, 7.71, 23.731], [7.082, 9.442, 19.668], [7.904, 4.125, 19.78], [8.023, 9.456, 23.356], [4.243, 9.452, 21.97], [0.109, 0.707, 22.256], [8.024, 2.455, 23.36], [9.933, 0.736, 15.09], [8.024, 5.956, 23.363], [2.772, 5.951, 23.365], [0.108, 7.706, 22.257], [3.916, 7.703, 23.788], [4.43, 0.712, 18.292], [3.921, 4.202, 23.79], [8.119, 3.992, 16.844], [5.357, 7.704, 22.26], [0.448, 7.806, 20.146], [4.246, 5.954, 21.977], [9.634, 0.584, 18.469], [1.475, 7.703, 23.733], [0.112, 4.206, 22.26], [0.355, 4.293, 20.008], [1.911, 9.468, 19.56], [9.168, 0.704, 23.781], [9.495, 9.457, 21.964], [3.049, 4.399, 19.527], [3.916, 0.698, 23.783], [1.526, 2.463, 21.776], [5.537, 7.409, 16.434], [8.329, 0.596, 20.071], [8.464, 9.375, 18.054], [4.543, 7.671, 18.302], [5.362, 4.206, 22.264], [3.336, 9.411, 17.986], [4.202, 4.253, 17.774], [5.649, 5.661, 18.554], [4.248, 2.456, 21.976], [1.522, 9.454, 21.774], [9.171, 4.204, 23.784], [5.357, 0.704, 22.258], [0.423, 0.615, 20.052], [9.704, 7.784, 18.557], [1.479, 4.206, 23.738], [2.966, 7.594, 19.701], [9.496, 5.956, 21.974], [1.752, 2.512, 19.536], [0.47, 9.271, 14.894], [0.231, 4.572, 16.185], [7.632, 2.187, 11.078], [7.094, 5.844, 16.354], [4.235, 8.995, 14.774], [0.429, 6.148, 18.192], [3.348, 6.123, 17.316], [5.79, 9.435, 18.107], [1.413, 2.254, 15.69], [5.206, 5.15, 12.176], [6.014, 9.454, 15.772], [1.028, 7.108, 15.42], [0.986, 8.029, 11.751], [2.125, 8.679, 13.547], [2.967, 0.713, 19.736], [3.108, 2.47, 17.615], [9.532, 2.808, 13.365], [3.238, 6.936, 15.2]]}, "structure_after_r2SCAN": {"cell_angstrom": [10.5, 10.5, 29.0], "elements": "O O Si O O Si O Si Si O O O Si O O O O O O O O O O Si O O O O O Si Si O Si Si O O O O Si O O O O Si Si O Si Si Si O O Si Si O Si O O O Si O O O Si O Si O O Si O O O Si O O Hf O O O Hf O Hf O O O O O O Hf O O Hf O O O O O Hf O Hf O Hf O Hf O Hf Hf O Hf Hf Hf O Hf O O Hf O O Hf O Hf O Hf O O O O O O O O Hf Hf O Hf O O O O Hf O Hf O O O Lu Lu O Lu Lu O O O O Ca O Lu O Ca O O O O Lu", "tags": "1011100100000111101111000110011001011110001000101000001011010010000110101212212112111221121111211222112222122221212121221122122111121112222112121111111111111111111", "positions_angstrom": [[6.952, 6.527, 10.916], [4.267, 9.809, 8.818], [4.155, 1.526, 11.499], [-0.078, 2.558, 17.533], [5.73, 1.435, 11.2], [1.011, 0.326, 6.771], [6.202, 9.382, 6.898], [8.94, 1.591, 14.075], [4.406, 6.244, 7.24], [1.91, 1.123, 5.67], [3.037, 5.492, 7.63], [6.726, 3.792, 5.21], [10.164, 8.204, 6.658], [1.075, 6.361, 10.035], [5.262, 1.117, 16.075], [7.763, 9.031, 11.476], [7.688, 4.118, 12.12], [7.624, 4.59, 7.628], [2.092, 9.284, 10.422], [7.521, 9.26, 14.121], [3.755, 0.455, 12.688], [3.192, 1.175, 10.222], [8.337, 10.475, 7.888], [10.288, 6.881, 9.2], [7.386, 8.302, 8.937], [1.874, 3.919, 9.354], [8.675, 0.71, 12.674], [5.408, 3.419, 7.492], [9.9, 5.67, 8.194], [3.152, 10.058, 13.845], [6.594, 5.008, 11.383], [10.489, 1.35, 7.476], [3.357, 1.663, 6.196], [1.495, 4.86, 10.57], [8.288, 2.269, 6.557], [0.299, 4.137, 11.399], [2.689, 5.303, 11.547], [1.743, 3.597, 13.591], [7.778, 7.808, 10.416], [9.252, 4.658, 5.706], [2.946, 2.609, 7.477], [0.332, 9.541, 6.045], [3.848, 3.0, 12.163], [2.288, 4.052, 7.806], [7.985, 3.82, 6.238], [8.599, 2.178, 9.192], [8.452, 9.538, 12.855], [4.647, 9.438, 7.277], [2.799, 10.267, 9.412], [0.233, 6.815, 6.023], [1.908, 10.267, 7.995], [6.268, 4.406, 8.481], [8.918, 1.454, 7.795], [4.84, 5.424, 5.874], [10.494, 6.082, 15.053], [10.433, 8.205, 8.272], [2.089, 0.344, 14.817], [6.405, 4.013, 10.026], [7.622, 9.087, 7.552], [9.333, 7.291, 10.427], [4.16, 0.255, 6.424], [5.475, 5.844, 8.448], [0.334, 4.035, 13.028], [4.175, 7.852, 7.03], [10.364, 5.351, 6.662], [8.543, 8.26, 6.499], [1.026, 4.237, 6.805], [3.725, 4.568, 12.588], [10.4, 5.564, 13.498], [4.233, 2.712, 5.28], [9.954, 8.994, 13.109], [5.255, 3.833, 5.895], [3.584, 5.384, 13.992], [6.542, 0.856, 23.226], [7.014, 2.382, 19.205], [6.545, 4.355, 23.236], [1.291, 0.854, 23.227], [8.036, 6.347, 17.588], [2.586, 9.596, 22.858], [0.269, 9.495, 17.345], [6.993, 6.151, 19.26], [9.312, 2.604, 21.467], [5.541, 0.836, 19.592], [7.438, 1.966, 14.486], [8.113, 7.916, 19.511], [8.984, 7.856, 23.279], [6.59, 6.102, 21.274], [6.509, 2.751, 16.013], [7.772, 1.88, 17.373], [6.587, 9.606, 21.269], [1.569, 6.081, 19.175], [5.412, 4.448, 15.858], [5.565, 7.903, 19.632], [5.413, 2.905, 18.084], [6.591, 2.612, 21.272], [9.151, 6.935, 15.457], [9.541, 4.441, 17.541], [1.339, 6.1, 21.274], [2.589, 2.6, 22.86], [6.543, 7.857, 23.228], [6.931, 9.59, 19.192], [7.809, 4.255, 19.212], [7.838, 9.602, 22.853], [4.059, 9.598, 21.467], [-0.075, 0.854, 21.753], [7.839, 2.602, 22.857], [9.734, 0.777, 15.273], [7.839, 6.103, 22.86], [2.588, 6.098, 22.862], [-0.076, 7.853, 21.754], [3.732, 7.85, 23.284], [4.231, 0.871, 17.864], [3.737, 4.348, 23.286], [8.019, 4.19, 16.227], [5.173, 7.85, 21.757], [0.216, 7.987, 19.587], [4.061, 6.1, 21.474], [9.452, 0.709, 17.752], [1.291, 7.85, 23.23], [-0.072, 4.353, 21.757], [0.156, 4.408, 19.577], [1.662, 9.587, 19.047], [8.983, 0.85, 23.278], [9.31, 9.604, 21.461], [2.787, 4.497, 19.084], [3.731, 0.845, 23.28], [1.341, 2.61, 21.273], [5.512, 7.477, 16.179], [8.18, 0.722, 19.48], [8.172, 9.513, 17.443], [4.333, 7.818, 17.966], [5.178, 4.352, 21.761], [3.103, 9.511, 17.542], [4.045, 4.427, 17.397], [5.266, 5.675, 18.5], [4.064, 2.602, 21.473], [1.337, 9.601, 21.27], [8.987, 4.351, 23.28], [5.173, 0.85, 21.754], [0.219, 0.674, 19.42], [9.439, 7.883, 17.94], [1.294, 4.352, 23.235], [2.761, 7.742, 19.338], [9.311, 6.103, 21.47], [1.556, 2.624, 19.049], [0.525, 9.329, 14.926], [0.203, 4.669, 15.884], [7.623, 2.23, 11.028], [7.103, 6.055, 15.671], [4.32, 9.248, 14.644], [0.122, 6.222, 17.795], [3.172, 6.3, 17.034], [5.534, 9.612, 17.749], [1.35, 2.448, 15.391], [5.214, 5.16, 12.166], [6.121, 9.637, 15.599], [1.169, 7.193, 15.257], [1.078, 8.031, 11.728], [2.241, 8.716, 13.52], [2.78, 0.82, 19.302], [2.963, 2.59, 17.208], [9.812, 2.87, 13.622], [3.336, 7.164, 14.907]]}, "run_times": ["melt and quench of 2 cells with the learned potential PET-MAD, 64 runs (163 atoms): 2,431 to 6,362 s each on 4 vCPUs (AMD EPYC, Intel Xeon).", "r²SCAN relaxation, 128 runs (163 atoms): 152 to 1,458 s each on 16 vCPUs (AMD EPYC, Intel Xeon).", "HSE06 single point, 4 runs (163 atoms): 861 to 1,273 s each on 16 vCPUs (AMD EPYC, Intel Xeon)."]}